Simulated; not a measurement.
{"formula": "ZnInGaS4", "space_group": "I-4", "property": "electric field gradients and quadrupole couplings", "method": {"name": "r²SCAN", "program": "dft", "known_error": "In our tests on 74 crystals, 83 quadrupole couplings of various elements lay typically 10% from the measured ones, and within 25% four times in five, though small ones can be far off."}, "notes": ["The gradients are for atoms at rest. Vzz is the tensor's principal value of largest size. A coupling is the size of eQVzz/h, for the isotope's tabulated quadrupole moment Q (Stone, IAEA, INDC(NDS)-0833, 2021).", "Spin–orbit coupling is left out, which can move the gradients at and beside In. In our tests it moved some heavy elements' by next to nothing, and Bi's in Bi₂Se₃ by over half.", "The remaining notes are on the crystal's structure and ground state.", "The gap in r²SCAN is typically 20 to 30% too narrow, by our tests."], "structure": {"cell": {"a": 5.522, "c": 10.468}, "sites": [["Zn", "2a", 0, 0, 0], ["In", "2b", 0, 0, 0.5], ["Ga", "2c", 0, 0.5, 0.25], ["S", "8g", 0.2374, 0.2412, 0.1348]], "relaxed_in": "r²SCAN", "starting_structure": "a calculated one, made by putting other elements into a structure from the Materials Project or the Crystallography Open Database and relaxing it with the learned potential PET-OMat"}, "values": {"sites": {"Zn": {"Vzz_1e21_V_per_m2": -0.049, "asymmetry": 0.0, "isotope": "67Zn", "quadrupole_coupling_size_MHz": 0.145, "highest_NQR_line_MHz": 0.043}, "In": {"Vzz_1e21_V_per_m2": 1.58, "asymmetry": 0.0, "isotope": "115In", "quadrupole_coupling_size_MHz": 29.5, "highest_NQR_line_MHz": 4.91}, "Ga": {"Vzz_1e21_V_per_m2": 0.38, "asymmetry": 0.0, "Vzz_axis": "along c", "isotope": "69Ga", "quadrupole_coupling_size_MHz": 1.56, "highest_NQR_line_MHz": 0.782}, "S": {"Vzz_1e21_V_per_m2": -9.7, "asymmetry": 0.39, "isotope": "33S", "quadrupole_coupling_size_MHz": 16.3, "highest_NQR_line_MHz": 8.34}}}, "ground_state": {"method": "r²SCAN", "program": "dft", "energy_above_hull_meV_per_atom": 3, "magnetic_order": "none"}, "notes_on_the_results": {"notes": ["By Löwdin's projections, Ga's p orbital along the axis of Vzz holds 0.58 electrons, and the two across it 0.56 each on average. These counts move charge from anions to cations, so they compare only between sites with like neighbours, and to about 0.03 electron. In our tests an imbalance of under 0.2 electron followed the gradient poorly."]}, "run_times": {"this_property": ["r²SCAN single point with electric field gradients (7 atoms, 245 k-points): 10 s on 4 vCPUs (AMD EPYC).", "r²SCAN single point (7 atoms, 245 k-points): 12 s on 4 vCPUs (AMD EPYC).", "Together these used 88 vCPU-seconds."]}}